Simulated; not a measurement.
{"formula": "Ni6AsTe2", "space_group": "I4mm", "property": "electric field gradients and quadrupole couplings", "method": {"name": "r²SCAN", "program": "our DFT code", "known_error": "In our tests on 74 crystals, 83 quadrupole couplings of various elements lay typically 10% from the measured ones, and within 25% four times in five, though small ones can be far off."}, "notes": ["The gradients are for atoms at rest. Vzz is the tensor's principal value of largest size. A coupling is the size of eQVzz/h, for the isotope's tabulated quadrupole moment Q (Stone, IAEA, INDC(NDS)-0833, 2021). A site's number counts its element's sites in the structure's order.", "Spin–orbit coupling is left out, which can move the gradients at and beside Te. In our tests it moved some heavy elements' by next to nothing, and Bi's in Bi₂Se₃ by over half.", "The gradient at Ni1, Ni2, Ni3 and Ni4 is less sure than the known error says. In our repeats of gradients over 0.3 × 10²¹ V/m² that passed our other checks, our DFT code's and VASP's sizes differed by over a quarter at 17 of 48 sites of Ni and 12 of 44 of Ir, against 4% of all others."], "structure": {"cell": {"a": 3.782, "c": 18.285}, "sites": [["Ni", "2a", 0, 0, 0], ["Ni", "2a", 0, 0, 0.3118], ["Ni", "4b", 0, 0.5, 0.0857], ["Ni", "4b", 0, 0.5, 0.4135], ["As", "2a", 0, 0, 0.4991], ["Te", "2a", 0, 0, 0.1739], ["Te", "2a", 0, 0, 0.8186]], "relaxed_in": "r²SCAN", "starting_structure": "a calculated one, made by putting other elements into a structure from the Materials Project or the Crystallography Open Database and relaxing it with the learned potential PET-OMat"}, "values": {"sites": {"Ni1": {"Vzz_1e21_V_per_m2": -3.13, "asymmetry": 0.0, "isotope": "61Ni", "quadrupole_coupling_size_MHz": 12.3, "highest_NQR_line_MHz": 6.14}, "Ni2": {"Vzz_1e21_V_per_m2": -3.16, "asymmetry": 0.0, "isotope": "61Ni", "quadrupole_coupling_size_MHz": 12.4, "highest_NQR_line_MHz": 6.19}, "Ni3": {"Vzz_1e21_V_per_m2": 2.66, "asymmetry": 0.31, "isotope": "61Ni", "quadrupole_coupling_size_MHz": 10.4, "highest_NQR_line_MHz": 5.29}, "Ni4": {"Vzz_1e21_V_per_m2": 2.71, "asymmetry": 0.63, "isotope": "61Ni", "quadrupole_coupling_size_MHz": 10.6, "highest_NQR_line_MHz": 5.65}, "As": {"Vzz_1e21_V_per_m2": -2.7, "asymmetry": 0.0, "Vzz_axis": "along c", "isotope": "75As", "quadrupole_coupling_size_MHz": 20.3, "highest_NQR_line_MHz": 10.2}, "Te1": {"Vzz_1e21_V_per_m2": 3.09, "asymmetry": 0.0}, "Te2": {"Vzz_1e21_V_per_m2": -6.35, "asymmetry": 0.0}}}, "ground_state": {"method": "r²SCAN", "program": "our DFT code", "energy_above_hull_meV_per_atom": 53, "magnetic_order": "none"}, "notes_on_the_results": {"notes": ["By Löwdin's projections, As's p orbital along the axis of Vzz holds 1.29 electrons, and the two across it 1.28 each on average. These counts move charge from anions to cations, so they compare only between sites with like neighbours, and to about 0.03 electron. In our tests an imbalance of under 0.2 electron followed the gradient poorly.", "At Ni1, Ni2, Ni3, Ni4, Te1 and Te2, a coarser mesh of k-points may change the gradient by up to a quarter, or by 0.04 × 10²¹ V/m² where it is small."]}, "run_times": {"this_property": ["Our DFT code, r²SCAN single point with electric field gradients (9 atoms, 3,125 k-points): 41 s on 16 vCPUs (AMD EPYC).", "Our DFT code, r²SCAN single point with electric field gradients (9 atoms, 1,600 k-points): 72 s on 4 vCPUs (AMD EPYC).", "Our DFT code, r²SCAN single point (9 atoms, 675 k-points): 50 s on 4 vCPUs (AMD EPYC).", "Together these used 19 vCPU-minutes."]}}